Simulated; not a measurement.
{"series": "Selective deposition: each precursor on a layer of Si(nPr)(OMe)₃ [trimethoxy(propyl)silane] on wurtzite CoO(0001) with 5.7 bridging OH per nm² (a model of cobalt's native oxide)", "what_changes": "the precursor", "about": "These values are gathered from the members' own records, and the series may have further members that aren't given here. A pair of members is compared in the methods that have both. The methods disagree on it if two put it in opposite orders, each by more than any stated margin, and it's otherwise too close to tell if one is within that margin. Signs are counted likewise. A percentage is null where the mean size is within the margin. Agreement between methods doesn't show that they're right.", "quantities": [{"quantity": "the whole precursor's adsorption energy on the full layer, in eV", "methods_and_checks": ["Plane-wave PAW DFT on slabs in the DFT code. Learned potentials proposed the structures, r²SCAN+rVV10 converged them, and any other method is a single point on those. Energies have no zero-point terms. Each member has the fastest of its searched reactions, by transition-state theory at 250 °C and 10 Pa, so the sort can change along the series. A product can fall back until its by-product leaves, or until a further step uses it up, which is assumed to take a second. An H atom that splits off an arriving molecule on a metal is assumed not to return. The layer is one packing in a small periodic cell, on an ideal slab, and a missing molecule repeats in every cell. A real layer has a range of gaps, and boundaries and dirt, and can spread aside to make room. A co-reactant can also change it, as by hydrolysing a silane's remaining ligands. So these numbers don't say whether a real film grows. No barrier in a layer has been checked against a measurement. Forty cases on layers were searched again, from another seed and with twice the effort. In r²SCAN+rVV10, 76 bound states moved by 0.06 eV on average (5% of the binding), and three were lower by 0.2 to 0.9 eV. 126 reactions' tops moved by 0.15 eV (13% of their mean distance from the gas's level): 12 were lower by 0.2 to 1.3 eV, and 14 higher by 0.2 to 1.0. So the fastest rate at 250 °C moved over a hundredfold on 17 of 75 faces. Both searches share their potentials and their rules for sites, and can miss the same path. These are calculated steps on ideal slabs, and no forecast of whether or where a film grows, even where the methods agree. A rule that we built on such steps called 22 of 50 published cases of selective deposition rightly (44%), where always saying “no selectivity” gets 25. On the cobalt oxide, rev-vdW-DF2 and optB88-vdW nearly close the slab's gap (to 0.1 and 0.2 eV, against 0.9 in r²SCAN+rVV10 and 2.6 in HSE06-D3(BJ)), so their values there deserve less trust. For two layers' loss by heat they put the products 0.4 to 1.1 eV (18 to 36%) below r²SCAN+rVV10's, where HSE06-D3(BJ) put them 0.3 eV above."], "members": [{"member": "HfCl₄ [hafnium tetrachloride]", "r²SCAN+rVV10": -1.19, "rev-vdW-DF2": -0.99, "optB88-vdW": -1.26, "HSE06-D3(BJ)": -1.17}, {"member": "MoO₂Cl₂ [dichlorodioxomolybdenum]", "r²SCAN+rVV10": -0.59, "rev-vdW-DF2": -0.54, "optB88-vdW": -0.71, "HSE06-D3(BJ)": -0.31}, {"member": "Ru(EtCp)₂ [bis(ethylcyclopentadienyl)ruthenium]", "r²SCAN+rVV10": -0.7, "rev-vdW-DF2": -0.64, "optB88-vdW": -0.93, "HSE06-D3(BJ)": -0.7}, {"member": "Ru(tmm)(CO)₃ [tricarbonyl(trimethylenemethane)ruthenium]", "r²SCAN+rVV10": -0.48, "rev-vdW-DF2": -0.47, "optB88-vdW": -0.71, "HSE06-D3(BJ)": -0.51}]}, {"quantity": "the energy of the fastest reaction's top on the full layer, from the reactants, in eV"}, {"quantity": "the whole precursor's adsorption energy on the layer with one molecule missing, in eV", "methods_and_checks": ["Plane-wave PAW DFT on slabs in the DFT code. Learned potentials proposed the structures, r²SCAN+rVV10 converged them, and any other method is a single point on those. Energies have no zero-point terms. Each member has the fastest of its searched reactions, by transition-state theory at 250 °C and 10 Pa, so the sort can change along the series. A product can fall back until its by-product leaves, or until a further step uses it up, which is assumed to take a second. An H atom that splits off an arriving molecule on a metal is assumed not to return. The layer is one packing in a small periodic cell, on an ideal slab, and a missing molecule repeats in every cell. A real layer has a range of gaps, and boundaries and dirt, and can spread aside to make room. A co-reactant can also change it, as by hydrolysing a silane's remaining ligands. So these numbers don't say whether a real film grows. No barrier in a layer has been checked against a measurement. Forty cases on layers were searched again, from another seed and with twice the effort. In r²SCAN+rVV10, 76 bound states moved by 0.06 eV on average (5% of the binding), and three were lower by 0.2 to 0.9 eV. 126 reactions' tops moved by 0.15 eV (13% of their mean distance from the gas's level): 12 were lower by 0.2 to 1.3 eV, and 14 higher by 0.2 to 1.0. So the fastest rate at 250 °C moved over a hundredfold on 17 of 75 faces. Both searches share their potentials and their rules for sites, and can miss the same path. These are calculated steps on ideal slabs, and no forecast of whether or where a film grows, even where the methods agree. A rule that we built on such steps called 22 of 50 published cases of selective deposition rightly (44%), where always saying “no selectivity” gets 25. On the cobalt oxide, rev-vdW-DF2 and optB88-vdW nearly close the slab's gap (to 0.1 and 0.2 eV, against 0.9 in r²SCAN+rVV10 and 2.6 in HSE06-D3(BJ)), so their values there deserve less trust. For two layers' loss by heat they put the products 0.4 to 1.1 eV (18 to 36%) below r²SCAN+rVV10's, where HSE06-D3(BJ) put them 0.3 eV above."], "members": [{"member": "HfCl₄ [hafnium tetrachloride]", "r²SCAN+rVV10": -3.38, "rev-vdW-DF2": -2.87, "optB88-vdW": -3.2, "HSE06-D3(BJ)": -3.54}, {"member": "MoO₂Cl₂ [dichlorodioxomolybdenum]", "r²SCAN+rVV10": -2.82, "rev-vdW-DF2": -2.48, "optB88-vdW": -2.73, "HSE06-D3(BJ)": -2.79}, {"member": "Ru(EtCp)₂ [bis(ethylcyclopentadienyl)ruthenium]", "r²SCAN+rVV10": -0.87, "rev-vdW-DF2": -0.71, "optB88-vdW": -1.08, "HSE06-D3(BJ)": -0.85}, {"member": "Ru(tmm)(CO)₃ [tricarbonyl(trimethylenemethane)ruthenium]", "r²SCAN+rVV10": -0.83, "rev-vdW-DF2": -0.57, "optB88-vdW": -0.94, "HSE06-D3(BJ)": -0.74}]}, {"quantity": "the energy of the fastest reaction's top on the layer with one molecule missing, from the reactants, in eV"}]}